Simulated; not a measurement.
{"formula": "Cu2HgGeS4", "space_group": "I-42m", "property": "Pockels effect", "method": {"name": "r²SCAN perturbation theory for χ⁽²⁾, the Raman tensors, the Born charges and the vibrations at Γ, in a clamped cell at 0 K and at low optical frequency", "program": "The DFT code, with our own scripts for combining those by Veithen, Gonze and Ghosez's formula", "known_error": "The error of these figures isn't known, since our tests against measurement counted no such run."}, "notes": ["The values leave out spin–orbit coupling.", "The remaining notes are on the crystal's structure and ground state.", "The ground state's two gaps alone don't show whether spin–orbit coupling has inverted the bands.", "r²SCAN puts Cu's and Ag's filled d levels too high, so such a compound's gap is typically 0.6 to 1.1 eV too narrow, and can close."], "caution": "Some of these results are doubtful; see the notes after them.", "structure": {"cell": {"a": 5.507, "c": 10.494}, "sites": [["Cu", "4d", 0, 0.5, 0.25], ["Hg", "2a", 0, 0, 0], ["Ge", "2b", 0, 0, 0.5], ["S", "8i", 0.2251, 0.2251, 0.365]], "relaxed_in": "r²SCAN", "starting_structure": "a measured one from the Crystallography Open Database"}, "values": {"largest_r_pm_per_V": null, "largest_n3r_pm_per_V": null, "largest_n3r_over_the_permittivity_along_the_field_pm_per_V": null}, "ground_state": {"method": "r²SCAN", "program": "dft", "energy_above_hull_meV_per_atom": 0, "magnetic_order": "none"}, "notes_on_the_results": {"notes": ["This run failed a check, so its figures are only in these notes, as calculated, and aren't given as values. In r²SCAN the least direct gap is only 0.31 eV, which is too small for us to rely on a response of third order.", "The electrons' response keeps r²SCAN's own gap, which is about 0.3 eV on its k-mesh, though a mesh can miss the band edges. The cell is clamped, as above its acoustic resonances, so the part that a piezoelectric strain adds is left out.", "r in pm/V, with its electrons' and its ions' parts in brackets, and x, y and z along a, b and c: r₄₁ = +6.30 (+4.08, +2.22), r₆₃ = +5.94 (+4.23, +1.71), and symmetry gives the rest.", "The largest coefficient for any polarisation of the light and direction of the field is 7.15 pm/V, for light polarised at θ = 53° from z and φ = 45° from x, and a field at θ = 58° from z and φ = 45° from x. The clamped permittivity along that field is 15.5.", "Of that coefficient, taken as positive, the electrons give +4.76 pm/V and the ions +2.39. The ions' largest parts come from the vibrations at 240 cm⁻¹ (+2.18 pm/V, with its kinetic energy 73% on S, 13% on Ge and 13% on Cu), 351 cm⁻¹ (−0.84 pm/V, with 74% on S and 25% on Ge) and 144 cm⁻¹ (+0.54 pm/V, with 49% on Cu, 24% on Ge, 16% on S and 10% on Hg).", "The electrons' refractive index n at low frequency is 3.229 for light polarised across c and 3.286 along it. A field E changes the refractive index n by −n³rE/2.", "The product n³r reaches 245 pm/V, for about the same light and field as r.", "The ratio of n³r to the clamped permittivity along the field reaches 16.1 pm/V, for light polarised at θ = 57° from z and φ = 45° from x, and a field at θ = 45° from z and φ = 45° from x. There n is 3.246, the clamped permittivity is 15.0, and r is 7.02 pm/V, of which the electrons give +4.74 pm/V and the ions +2.29. The ions' largest parts come from the vibrations at 240 cm⁻¹ (+1.75 pm/V, with its kinetic energy 73% on S, 13% on Ge and 13% on Cu) and 54 cm⁻¹ (+0.69 pm/V, with 57% on Hg, 22% on Ge and 11% on S).", "The k-points, the basis and the real-space grids leave an error of up to about 14% of the largest entry of χ⁽²⁾ or of the Raman tensors. That is the program's own bound, whose part from the k-points was 2 to 25 times the true error in our tests. Where copper's 3d shell is filled, it lies too high in r²SCAN, which tends to make the gap far too narrow, so the electrons' response may be several times too large."]}, "run_times": {"this_property": ["r²SCAN DFPT Raman tensors and χ⁽²⁾ with their ground state (8 atoms, 4×4×4 k-mesh, 1,200-point k-mesh for the field's response in a reduced basis): 81 min on 16 vCPUs (AMD EPYC).", "r²SCAN DFPT Γ-point phonons, permittivity and Born charges with their ground state (8 atoms, 245 k-points, 2,400-point k-mesh for the field's response in a reduced basis): 12 min on 16 vCPUs (AMD EPYC).", "Together these used 25 vCPU-hours."]}}